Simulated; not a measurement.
{"what": "Modifying a surface, as before an etch: O replaced by S, on a rearranged form of bare monoclinic ZrO₂(001)", "coverage": "6 exchanges in the cell, which is 5.6 per nm², or 3/2 for each (1×1) cell of the unreconstructed face", "series": "The coverage changes, through 1, 3, 6, 9 and 12 in the cell.", "method": "Plane-wave PAW DFT in our DFT code, with a smooth cutoff centred on 570 eV, a Γ-centred 2×2 mesh, a dipole correction, and Gaussian smearing of 0.02 eV, extrapolated to zero. Slabs and gases were relaxed in r²SCAN+rVV10. RPBE, rev-vdW-DF2 and HSE06 are single points on the r²SCAN+rVV10 structures and lattice, and of those only rev-vdW-DF2 has dispersion. The cell keeps the untreated lattice, so a modified layer can be strained. Energies have no zero-point, thermal or spin–orbit terms, and none is a barrier. Each slab's energy had a search for lower electronic states, spin-polarised ones included (a lighter one in HSE06). Each gas is the lowest of a few shapes, in each functional's own lowest spin, which needn't be the measured ground state.", "starting_surface": "Zr₃₂O₆₄, over 107.3 Å². The slab was cut from the bulk crystal, with 4 trilayers, of which the lowest is held. Its back is bare and relaxed. All that, and any count in its name, describes the surface as it was first made. A further search with nothing added, on learned potentials and then in DFT, found a rearranged form, which is the start here. Its energy against the first, in eV a cell, is -0.31 in r²SCAN+rVV10, -0.10 in RPBE and -0.19 in rev-vdW-DF2. Back bonds broken: 2 Zr–O. New ones: 2 Zr–O. A real surface needn't have this form.", "search": "Basin hopping with short anneals, on the learned potentials PET-MAD-XS and PET-MAD-S (1.6), which have no spin, tried 7,228 structures, with the added atoms on the surface, in its bonds and beneath it. From the lowest, 200 more were tried on another learned potential. The lowest from a search that began on the surface as it was first made was a start and a candidate too. The lowest structures on like materials were also tried here, first on a learned potential. The surface's own atoms could move, but none was added or lost beyond the exchange, which fixes only the net composition. A structure didn't count if a molecule had come off, if two like added atoms had bonded, if one lay among the held atoms, or if it stood over 6 Å above the starting top. DFT calculated 22 of them and relaxed 15, with PET-MAD-S choosing the optimiser's steps. The lowest in this cell needn't be the real surface's form, nor one that it can reach.", "known_errors": "This surface's values haven't been checked against measurements. On elemental metals, r²SCAN+rVV10 overbound 14 measured adatoms by a mean 12% of their bonds (0.41 eV), and RPBE erred by 5%. Against nine measured enthalpies of reactions among main-group gases, the bare electronic energies were off by a mean 2% (0.16 eV) in r²SCAN+rVV10, 8% in RPBE, 5% in rev-vdW-DF2 and 2% in HSE06. Against four of tungsten's fluorides, which also lack spin–orbit coupling, r²SCAN+rVV10 overbound by a mean 7% (0.9 eV). Removal energies haven't been checked against measurements, and aren't etch rates. They can jump by several eV between coverages, with how well the hole heals. Of about 1,600 whose remaining atoms another calculation also reached, a fifth were over 10% lower with the rest in its lowest known form. RPBE's removal energies can be far below the others'. In one test each on Si, TiN and HfO₂, relaxing the slabs in RPBE at its own volume raised them by 1, 5 and 19% (up to 0.65 eV), which closed under a fifth of that difference. A second search, twice as hard and from another seed, ended over 0.05 eV a cell above or below the first in 3 of 78 plain overlayers, and in 33 of 76 rebuilt layers. Those 33 differed by a median 3% of the mean reaction energy (0.04 eV), and four by over 10%. On the same structures and one k-point, VASP differed from our DFT code by a mean 0.7% in both 173 reaction energies (0.01 eV) and 100 removal energies (0.03 eV). Lower structures can still have been missed. A rebuilt layer's shift of levels depends on the structure that its search ended in, which all the methods share. In 76 such layers a second search moved it by a mean 22% (0.24 eV) in r²SCAN+rVV10, and by up to 2 eV, with a change of sign. It moved 78 plain overlayers' shifts by a mean 4%, and seven of those by 0.05 to 0.5 eV.", "lowest_structure_in_r²SCAN+rVV10": "Back bonds broken in the cell, besides those of the atoms that were exchanged: 2. Added atoms that lie beneath a neighbour: 0. New bonds among the surface's own atoms: 3 Zr–O. These changes count from the rearranged start. Of the back bonds of the surface as it was first made it breaks fewer (none), so some may only undo that rearrangement.", "reaction_energies_eV (negative is downhill)": [{"reaction": "O(surface) + H₂S(g) → S(surface) + H₂O(g)", "mean_from_the_starting_surface": {"r²SCAN+rVV10": -0.09, "RPBE": 0.14, "rev-vdW-DF2": -0.02, "HSE06": -0.02}, "methods_on_its_sign": "they disagree", "mean_from_3_to_6_in_the_cell": {"r²SCAN+rVV10": 0.11, "RPBE": 0.33, "rev-vdW-DF2": 0.15, "HSE06": 0.16}}, {"reaction": "O(surface) + 1/2 S₂(g) → S(surface) + 1/2 O₂(g)", "mean_from_the_starting_surface": {"r²SCAN+rVV10": 1.57, "RPBE": 1.73, "rev-vdW-DF2": 1.63, "HSE06": 1.66}, "methods_on_its_sign": "they agree"}], "the_modified_layer": {"about": "All in r²SCAN+rVV10, as means over each group. For the surface's own atoms, two numbers are the values before and after the modification. Bonds are judged by distance. A back bond joins two of the starting surface's atoms, other than H and terminal groups, and counts as broken once it's 25% longer or another atom has gone into it. ICOHP (more negative for a stronger covalent bond, and not a bond energy) and the bond order ICOBI come from our DFT code's own, still provisional projection, and compare only between bonds of the same elements. Bader's charges are left out where their basins are in doubt. Löwdin's depend on the projection, and show only trends.", "added_atoms": [{"atoms": "4 S, bonded to 2 Zr", "height_over_those_Å": 1.53, "Bader_charge_e": -1.1, "Löwdin_charge_e": -0.48, "S–Zr": {"length_Å": 2.482, "range_Å": [2.42, 2.55], "ICOHP_eV": -4.67, "ICOBI": 0.94}}, {"atoms": "2 S, bonded to 3 Zr", "height_over_those_Å": 1.34, "Bader_charge_e": -1.15, "Löwdin_charge_e": -0.49, "S–Zr": {"length_Å": 2.641, "range_Å": [2.49, 2.88], "ICOHP_eV": -3.5, "ICOBI": 0.66}}], "lowest_and_highest_added_atom_over_the_starting_top_Å": [0.17, 0.5], "mean_distance_to_the_nearest_like_added_atom_Å": {"S": 3.57}, "the_surface's_atoms": [{"atoms": "2 Zr, bonded to 1 S of the added atoms", "rise_Å": 0.16, "Bader_charge_e": [2.62, 2.53], "change_of_Löwdin_charge_e": -0.1, "back_bonds_an_atom": {"before": 6.0, "kept": 4.5, "broken": 0.5, "lost_in_the_exchange": 1.0}, "kept_back_bonds": {"to": "O", "length_Å": [2.15, 2.198], "ICOHP_eV": [-4.38, -4.19], "ICOBI": [0.585, 0.569]}}, {"atoms": "6 Zr, bonded to 2 S of the added atoms", "rise_Å": -0.09, "Bader_charge_e": [2.61, 2.48], "change_of_Löwdin_charge_e": -0.2, "back_bonds_an_atom": {"before": 5.3, "kept": 3.5, "broken": 0.2, "lost_in_the_exchange": 1.7, "new": {"O": 0.5}}, "kept_back_bonds": {"to": "O", "length_Å": [2.156, 2.163], "ICOHP_eV": [-4.07, -4.09], "ICOBI": [0.534, 0.551]}}], "broken_back_bonds_in_the_cell": 2}, "levels_eV": {"about": "The edges are the highest filled and lowest empty levels on the mesh, from the vacuum over the top face. The whole slab's are often states of its untreated back, so the upper half's take only levels with a third or more of their weight above about the starting slab's middle, and can jump by 1 eV or more as a level crosses that share. They are a thin slab's, which may be surface states, and aren't the bulk's ionisation energy or electron affinity.", "edges": {"r²SCAN+rVV10": {"before": {"whole_slab": [-7.68, -3.7], "upper_half": [-8.02, -3.51]}, "after": {"whole_slab": [-7.14, -4.72], "upper_half": [-7.14, -4.72]}}, "HSE06": {"before": {"whole_slab": [-8.43, -3.37], "upper_half": [-8.76, -3.16]}, "after": {"whole_slab": [-7.51, -4.4], "upper_half": [-7.51, -4.4]}}}, "rise_of_the_vacuum_level_over_the_held_atoms'_potential": {"r²SCAN+rVV10": 0.93, "RPBE": 0.91, "rev-vdW-DF2": 0.8, "HSE06": 0.92}}, "other_structures": {"others_that_r²SCAN+rVV10_relaxed_to_within_0.01_to_0.2_eV_a_cell": 1, "some_with_other_sites_or_bonds (which needn't be the next lowest)": [{"r²SCAN+rVV10_energy_above_this_one_eV_a_cell": 0.17, "added_atoms": "4 S bonded to 2 Zr; 2 S bonded to 3 Zr. Broken bonds of the surface's own: 0. New ones: 1."}]}, "structure": {"about": "Relaxed in r²SCAN+rVV10, in Cartesian Å, and without its 56 deepest atoms.", "cell": [[10.255, 0.0, 0.0], [0.0, 10.464, 0.0], [0.0, 0.0, 29.0]], "added": ["S 8.11 2.12 12.58", "S 2.98 7.35 12.58", "S 7.86 5.92 12.34", "S 2.73 0.69 12.33", "S 6.46 9.58 12.24", "S 1.33 4.34 12.24"], "others": ["O 0.00 9.49 11.80", "O 5.13 4.26 11.80", "Zr 8.87 0.23 11.13", "Zr 3.74 5.47 11.13", "Zr 1.45 8.45 10.99", "Zr 6.58 3.22 10.99", "Zr 9.61 5.15 10.85", "Zr 4.48 10.38 10.84", "Zr 6.95 7.67 10.71", "Zr 1.83 2.44 10.71", "O 0.22 6.89 10.38", "O 5.35 1.66 10.38", "O 0.11 1.49 10.33", "O 5.24 6.72 10.33", "O 8.30 3.90 9.80", "O 3.18 9.13 9.80", "O 3.18 3.80 9.78", "O 8.31 9.04 9.78", "O 8.01 1.16 9.39", "O 2.88 6.39 9.39", "O 8.12 6.47 9.33", "O 2.99 1.24 9.33", "O 5.77 9.03 9.21", "O 0.64 3.80 9.21", "O 0.77 9.04 9.02", "O 5.90 3.80 9.02", "Zr 9.45 2.36 8.52", "Zr 4.33 7.59 8.52", "Zr 9.59 7.68 8.47", "Zr 4.46 2.45 8.47", "Zr 2.07 4.92 8.17", "Zr 7.20 10.15 8.17", "Zr 7.25 5.01 8.09", "Zr 2.13 10.24 8.09"]}, "second_search": {"method": "A random sample of series was searched again, twice as hard and from another seed, with the same DFT. The rest of this record is the first search's.", "lowest_structure_in_r²SCAN+rVV10": "Back bonds broken in the cell, besides those of the atoms that were exchanged: 2. Added atoms that lie beneath a neighbour: 0. New bonds among the surface's own atoms: 3 Zr–O. These changes count from the rearranged start. Of the back bonds of the surface as it was first made it breaks fewer (none), so some may only undo that rearrangement.", "mean_energy_of O(surface) + H₂S(g) → S(surface) + H₂O(g), eV": {"r²SCAN+rVV10": -0.09, "RPBE": 0.14, "rev-vdW-DF2": -0.02}, "rise_of_the_vacuum_level_eV": {"r²SCAN+rVV10": 0.93, "RPBE": 0.91, "rev-vdW-DF2": 0.8}}, "run_times": ["r²SCAN+rVV10 relaxation of the starting surface in our DFT code, with other functionals' single points, 2 runs (96 atoms): 742 to 1,550 s each on 16 vCPUs (Intel Xeon).", "r²SCAN+rVV10 relaxations of a gas in our DFT code, with other functionals' single points, 4 runs (2 to 3 atoms): 143 to 800 s each on 8 vCPUs (AMD EPYC).", "relaxations with the treatment undone, on the learned potential PET-MAD-S (1.6): 259 s on 16 vCPUs (AMD EPYC).", "HSE06 single points in our DFT code, from r²SCAN+rVV10's states (96 atoms): 938 s on 32 vCPUs (Intel Xeon).", "basin hopping on the learned potentials PET-MAD-XS and PET-MAD-S (1.6), 6 runs (96 atoms): 997 to 2,380 s each on 16 vCPUs (AMD EPYC, Intel Xeon).", "random changes to structures, with no calculation, 2 runs: 7 to 8 s each on 4 vCPUs (AMD EPYC).", "relaxations with a learned potential, and not DFT, 3 runs (96 atoms): 3 to 23 s each on one shared H100.", "r²SCAN+rVV10 relaxations of a coverage's candidates in our DFT code, with other functionals' single points, 2 runs (96 atoms): 2,268 to 2,346 s each on 16 vCPUs (AMD EPYC).", "HSE06 single points in our DFT code, from r²SCAN+rVV10's states (96 atoms): 40 s on one H100."]}